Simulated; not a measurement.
{"material": "amorphous Si₀.₆Ti₀.₄O₂ on AlGaAs₂", "family": "amorphous insulators on silicon, germanium and other cubic channels", "design": {"channel": "AlGaAs2", "host": "Si", "guest": "Ti", "share": 0.4, "nitrogen": 0}, "what": "one cell of amorphous Si₀.₆Ti₀.₄O₂", "formula": "Ti15O74Si22", "method": "Quenched from the melt with the learned potential PET-MAD, which also gave the vibrations, and relaxed with its cell in r²SCAN (our DFT code). The gap with vibrations is from one snapshot, so its difference from the gap at rest is noisy. A gap is at Γ. It passes over one filled level for every 20 anions, and up to as many empty ones that are spread over fewer than ten atoms. The optical permittivity is from r²SCAN in VASP.", "check_against_measurements": {"summary": "This method failed its check, against internal photoemission from one group on 12 channels and photoemission from seven groups on silicon. Between channels, a change in the insulator's conduction edge over the channel's valence edge was 0.68 eV off (root mean square), where 0.5 was allowed and predicting no change gives 0.70. A change of insulator was 0.69 eV off for electrons, against 0.64, and 0.87 for holes, against 0.92. Without silica, both were about twice as far off as predicting no change. Against internal photoemission, the conduction edges of insulators other than silica lay 0.5 eV too low on silicon, on average, and 0.5 eV too high on germanium. Barriers for holes were 0.7 eV too high on average, and Al₂O₃'s and HfO₂'s on silicon 0.9 to 2.3 eV too high. Nine of the alloy channels weren't compared, SiGe among them. The channel's gap, which the barrier for electrons subtracts, is unchecked, as are the density, the permittivity and the bonds.", "properties": {}}, "caveats": ["By our own rule, a cell is partly crystallised if its cations' strongest Bragg peak is over half a perfect crystal's. Glassy ones have 0.15 to 0.4 of it, and some lie between.", "The hybrid's gaps of these glasses can miss those of real films by about 2 eV either way. Silica's is 9.9 eV against a measured 8.9 (Afanas'ev and Stesmans, 2000)."], "quench_ps": 13.8, "partly_crystallised": false, "density_g_cm3": 2.355, "optical_permittivity_zz": 2.639, "gap_ev": {"r2scan": 4.375, "hse06": 5.684, "dielectric_dependent_pbe0": 7.827, "dielectric_dependent_pbe0_with_vibrations": 7.475}, "cations": {"Si": {"anions_around": 4.0, "median_bond_angstrom": 1.622}, "Ti": {"anions_around": 4.467, "median_bond_angstrom": 1.82}}, "largest_force_left_ev_angstrom": 0.036, "structure_from_learned_potential": {"lattice_angstrom": [[12.045, 0.0, 0.0], [0.0, 12.045, 0.0], [0.0, 0.0, 12.045]], "sites_fractional": [["O", 0.3516, 0.4193, 0.3732], ["O", 0.8626, 0.6968, 0.1443], ["O", 0.0869, 0.9125, 0.0124], ["Si", 0.0345, 0.1563, 0.7005], ["O", 0.6206, 0.4292, 0.8769], ["Ti", 0.2395, 0.8015, 0.7875], ["Si", 0.5556, 0.3181, 0.9145], ["O", 0.5683, 0.7013, 0.3698], ["O", 0.6567, 0.0813, 0.6092], ["O", 0.9984, 0.5464, 0.0613], ["O", 0.7604, 0.4448, 0.4657], ["O", 0.8587, 0.7885, 0.7142], ["O", 0.2256, 0.3258, 0.0469], ["O", 0.184, 0.5498, 0.4177], ["O", 0.9092, 0.146, 0.654], ["Ti", 0.9976, 0.4284, 0.7582], ["Si", 0.5287, 0.0809, 0.5682], ["Ti", 0.7794, 0.8181, 0.172], ["O", 0.961, 0.7264, 0.9522], ["Ti", 0.1148, 0.3066, 0.1519], ["O", 0.3838, 0.6485, 0.9887], ["Si", 0.3567, 0.9134, 0.5667], ["Si", 0.9759, 0.6775, 0.0776], ["Si", 0.3362, 0.0101, 0.946], ["O", 0.4075, 0.9818, 0.0577], ["O", 0.3667, 0.2046, 0.3997], ["O", 0.1313, 0.1374, 0.6042], ["O", 0.4648, 0.1918, 0.6127], ["Si", 0.2903, 0.6136, 0.8986], ["O", 0.2277, 0.0862, 0.9775], ["O", 0.6727, 0.8734, 0.4793], ["O", 0.1222, 0.1684, 0.2108], ["Si", 0.6936, 0.3404, 0.4155], ["O", 0.0769, 0.9467, 0.2271], ["O", 0.4211, 0.8203, 0.4961], ["O", 0.7597, 0.234, 0.4652], ["Ti", 0.0961, 0.5586, 0.5371], ["O", 0.4676, 0.6306, 0.1911], ["Si", 0.138, 0.0289, 0.5212], ["O", 0.0802, 0.7917, 0.7726], ["O", 0.9251, 0.0932, 0.2544], ["Si", 0.533, 0.735, 0.2441], ["O", 0.6143, 0.723, 0.639], ["O", 0.0045, 0.5812, 0.7908], ["O", 0.972, 0.3447, 0.1072], ["Ti", 0.6323, 0.244, 0.1755], ["Si", 0.3713, 0.9296, 0.1779], ["Si", 0.1255, 0.8647, 0.1332], ["Si", 0.6876, 0.5268, 0.9421], ["O", 0.4146, 0.3187, 0.9121], ["O", 0.9745, 0.1189, 0.0218], ["O", 0.0881, 0.0694, 0.4047], ["Ti", 0.9812, 0.811, 0.6157], ["O", 0.1692, 0.3412, 0.4776], ["Si", 0.9251, 0.4393, 0.0215], ["Ti", 0.7921, 0.1235, 0.5586], ["O", 0.5932, 0.5752, 0.0264], ["O", 0.3452, 0.383, 0.595], ["O", 0.169, 0.6749, 0.9188], ["O", 0.2829, 0.2469, 0.7418], ["O", 0.0646, 0.2855, 0.7286], ["O", 0.4558, 0.8441, 0.235], ["O", 0.2908, 0.8947, 0.8911], ["O", 0.7253, 0.6186, 0.8511], ["Ti", 0.5658, 0.7728, 0.5038], ["Si", 0.4405, 0.1138, 0.3358], ["O", 0.4574, 0.9814, 0.6258], ["O", 0.7388, 0.1539, 0.1267], ["O", 0.2805, 0.8578, 0.6609], ["O", 0.4063, 0.0738, 0.8521], ["O", 0.8367, 0.014, 0.4704], ["Ti", 0.8641, 0.0762, 0.1185], ["O", 0.8879, 0.8058, 0.497], ["Si", 0.2176, 0.4238, 0.3796], ["Ti", 0.7446, 0.6894, 0.7145], ["O", 0.5238, 0.1679, 0.2441], ["O", 0.6909, 0.3367, 0.2809], ["O", 0.7935, 0.4751, 0.013], ["O", 0.0598, 0.9371, 0.581], ["O", 0.9579, 0.3943, 0.8986], ["O", 0.0546, 0.071, 0.8023], ["O", 0.2574, 0.8629, 0.1531], ["Ti", 0.0845, 0.0489, 0.9489], ["O", 0.2664, 0.9906, 0.5017], ["O", 0.8212, 0.9353, 0.0866], ["Si", 0.8005, 0.8889, 0.4391], ["O", 0.4064, 0.4553, 0.0747], ["Ti", 0.419, 0.3274, 0.4742], ["O", 0.5671, 0.231, 0.8158], ["O", 0.9619, 0.5134, 0.4915], ["O", 0.3606, 0.0283, 0.2693], ["O", 0.6399, 0.7676, 0.1694], ["O", 0.5669, 0.3452, 0.4598], ["Si", 0.056, 0.07, 0.2763], ["Si", 0.8474, 0.4875, 0.5565], ["Ti", 0.4201, 0.1974, 0.7675], ["Si", 0.0457, 0.6896, 0.856], ["O", 0.5871, 0.2957, 0.0423], ["Si", 0.3256, 0.3908, 0.9871], ["O", 0.882, 0.4099, 0.6632], ["O", 0.7949, 0.5957, 0.6132], ["O", 0.519, 0.0617, 0.4342], ["O", 0.2722, 0.4812, 0.901], ["O", 0.0737, 0.6991, 0.5749], ["O", 0.3213, 0.6719, 0.7817], ["Si", 0.4659, 0.5768, 0.0698], ["O", 0.8056, 0.8691, 0.3075], ["O", 0.134, 0.4671, 0.6612], ["Ti", 0.2081, 0.3293, 0.6291], ["O", 0.076, 0.7402, 0.1425], ["O", 0.1571, 0.3957, 0.2623]]}, "structure_after_r2scan": {"lattice_angstrom": [[11.75, -0.212, -0.362], [-0.212, 12.661, 0.064], [-0.362, 0.064, 11.958]], "sites_fractional": [["O", 0.3525, 0.4161, 0.3853], ["O", 0.8367, 0.7115, 0.1161], ["O", 0.0657, 0.9138, 0.9949], ["Si", 0.0383, 0.1649, 0.699], ["O", 0.5933, 0.4308, 0.8753], ["Ti", 0.2437, 0.8012, 0.7903], ["Si", 0.5239, 0.3253, 0.9146], ["O", 0.5546, 0.7092, 0.3789], ["O", 0.6713, 0.0727, 0.6095], ["O", 0.9801, 0.5559, 0.0843], ["O", 0.7984, 0.4151, 0.4603], ["O", 0.8731, 0.7454, 0.7019], ["O", 0.2131, 0.3341, 0.0602], ["O", 0.185, 0.533, 0.4453], ["O", 0.9071, 0.167, 0.6488], ["Ti", 0.0248, 0.4264, 0.7662], ["Si", 0.5439, 0.0931, 0.5586], ["Ti", 0.7706, 0.829, 0.1639], ["O", 0.9497, 0.7023, 0.9344], ["Ti", 0.1067, 0.3077, 0.1644], ["O", 0.391, 0.6437, 0.9833], ["Si", 0.3617, 0.9332, 0.5801], ["Si", 0.9566, 0.681, 0.0696], ["Si", 0.3389, 0.9991, 0.9513], ["O", 0.4147, 0.9747, 0.0669], ["O", 0.3857, 0.2101, 0.3834], ["O", 0.1183, 0.1311, 0.5994], ["O", 0.4964, 0.2055, 0.593], ["Si", 0.2807, 0.6132, 0.9023], ["O", 0.2311, 0.0714, 0.98], ["O", 0.6841, 0.8744, 0.4695], ["O", 0.1151, 0.1731, 0.2214], ["Si", 0.7064, 0.3319, 0.4033], ["O", 0.0596, 0.9606, 0.206], ["O", 0.4353, 0.8547, 0.5123], ["O", 0.7453, 0.2157, 0.4476], ["Ti", 0.1104, 0.5696, 0.565], ["O", 0.4702, 0.6355, 0.1917], ["Si", 0.1293, 0.0249, 0.5256], ["O", 0.0817, 0.7892, 0.7756], ["O", 0.9112, 0.0953, 0.247], ["Si", 0.5213, 0.7422, 0.2499], ["O", 0.6214, 0.7264, 0.6365], ["O", 0.0316, 0.5815, 0.7673], ["O", 0.9662, 0.3514, 0.1094], ["Ti", 0.6362, 0.2415, 0.1633], ["Si", 0.3638, 0.9296, 0.1826], ["Si", 0.1055, 0.875, 0.1215], ["Si", 0.6767, 0.5192, 0.9398], ["O", 0.3859, 0.3346, 0.9189], ["O", 0.9743, 0.1179, 0.0198], ["O", 0.0789, 0.0508, 0.4011], ["Ti", 0.9966, 0.7984, 0.6127], ["O", 0.1793, 0.3264, 0.4886], ["Si", 0.9245, 0.4479, 0.0265], ["Ti", 0.8003, 0.1186, 0.5451], ["O", 0.5975, 0.5674, 0.0338], ["O", 0.3695, 0.376, 0.6034], ["O", 0.1661, 0.6755, 0.9308], ["O", 0.2997, 0.2136, 0.7204], ["O", 0.0839, 0.2838, 0.7372], ["O", 0.4342, 0.8378, 0.2456], ["O", 0.2894, 0.8836, 0.9054], ["O", 0.7156, 0.6067, 0.8486], ["Ti", 0.5701, 0.7862, 0.5059], ["Si", 0.4481, 0.1153, 0.3264], ["O", 0.4559, 0.0209, 0.6369], ["O", 0.7369, 0.1647, 0.0956], ["O", 0.3012, 0.8715, 0.6785], ["O", 0.4091, 0.0556, 0.8558], ["O", 0.8526, 0.0088, 0.4721], ["Ti", 0.8537, 0.0785, 0.1042], ["O", 0.897, 0.8039, 0.4911], ["Si", 0.2166, 0.4181, 0.397], ["Ti", 0.7448, 0.6646, 0.7087], ["O", 0.536, 0.158, 0.2354], ["O", 0.7033, 0.3326, 0.2677], ["O", 0.7878, 0.4634, 0.0029], ["O", 0.0634, 0.9302, 0.59], ["O", 0.9789, 0.422, 0.9075], ["O", 0.0487, 0.0779, 0.7988], ["O", 0.2405, 0.8759, 0.1487], ["Ti", 0.0793, 0.0495, 0.9458], ["O", 0.263, 0.9979, 0.5129], ["O", 0.7988, 0.9442, 0.077], ["Si", 0.8144, 0.8898, 0.4326], ["O", 0.399, 0.4644, 0.0865], ["Ti", 0.4361, 0.3234, 0.4735], ["O", 0.5389, 0.2347, 0.8244], ["O", 0.9646, 0.5423, 0.522], ["O", 0.3603, 0.0276, 0.2687], ["O", 0.6258, 0.7876, 0.1795], ["O", 0.5813, 0.357, 0.4437], ["Si", 0.0456, 0.0709, 0.2713], ["Si", 0.8532, 0.4797, 0.566], ["Ti", 0.4302, 0.1559, 0.7447], ["Si", 0.0463, 0.6826, 0.8489], ["O", 0.5681, 0.3024, 0.0431], ["Si", 0.3103, 0.4017, 0.9987], ["O", 0.9011, 0.4076, 0.6723], ["O", 0.7631, 0.5578, 0.6136], ["O", 0.5249, 0.0601, 0.4294], ["O", 0.2495, 0.4881, 0.9121], ["O", 0.1089, 0.7119, 0.5757], ["O", 0.3032, 0.6681, 0.7816], ["Si", 0.4692, 0.5766, 0.0741], ["O", 0.8215, 0.874, 0.2998], ["O", 0.1572, 0.4599, 0.6693], ["Ti", 0.232, 0.33, 0.6357], ["O", 0.0536, 0.7558, 0.1355], ["O", 0.1463, 0.3941, 0.2784]]}, "run_times": ["r²SCAN and HSE06 on the channel's crystal in our DFT code (8 atoms): 41 s on 16 vCPUs (AMD EPYC).", "melt, quench and vibrations of the glass with PET-MAD, 6 runs (111 atoms): 844 to 1,694 s each on 4 vCPUs (AMD EPYC, Intel Xeon).", "r²SCAN relaxation of the glass in our DFT code, 6 runs (111 atoms): 128 to 650 s each on 16 vCPUs (AMD EPYC).", "levels of the glass in our DFT code, once with HSE06 and twice with dielectric-dependent PBE0, 6 runs (111 atoms): 292 to 588 s each on 16 vCPUs (AMD EPYC, Intel Xeon).", "melt and quench of the insulator on the channel with PET-MAD, 10 runs (241 atoms): 1,156 to 1,489 s each on 16 vCPUs (AMD EPYC).", "r²SCAN relaxation of the stack in our DFT code, 10 runs (241 atoms): 225 to 850 s each on 16 vCPUs (Intel Xeon)."]}